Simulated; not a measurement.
{"formula": "Ca2SiO4", "space_group": "Pnma", "property": "effective masses", "method": {"name": "r²SCAN without spin–orbit coupling or phonons, as the bare bands' conductivity masses, averaged over each edge's carriers at 300 K", "program": "The DFT code and BoltzTraP2 26.3.1", "known_error": "We have no test on bands as narrow as its holes', whose masses depend strongly on the functional, and whose real carriers often hop as small polarons, while in our tests the electrons' masses of 12 semiconductors were 8% off HSE06's."}, "notes": ["A carrier's mass is the harmonic mean over directions.", "The distance to the next band is the least at one k-point, among the states within 0.1 eV of the edge.", "The remaining notes are on the crystal's structure and ground state.", "The gap in r²SCAN is typically 20 to 30% too narrow, by our tests."], "caution": "The crystal's structure or ground state is in some doubt; see the notes after the results.", "structure": {"cell": {"a": 9.697, "b": 7.016, "c": 5.345}, "sites": [["Ca", "4a", 0, 0, 0], ["Ca", "4c", 0.1509, 0.25, 0.4906], ["Si", "4c", 0.3211, 0.25, 0.9918], ["O", "4c", 0.1527, 0.25, 0.9493], ["O", "4c", 0.3653, 0.25, 0.2894], ["O", "8d", 0.1181, 0.561, 0.3562]], "relaxed_in": "r²SCAN", "starting_structure": "a calculated one from the Materials Project"}, "values": {"electron_mass_mₑ": 0.46, "electron_masses_by_direction_mₑ": {"along a": 0.44, "along c": 0.46, "along b": 0.5}, "electron_density_of_states_mass_mₑ": 0.46, "effective_density_of_conduction_states_at_300_K_per_cm3": 7.8e+18, "conduction_bottom_at": "Γ", "distance_to_the_next_conduction_band_eV": 0.67, "hole_mass_mₑ": 3.2, "hole_masses_by_direction_mₑ": {"along a": 2.1, "along b": 2.3, "along c": 27}, "hole_density_of_states_mass_mₑ": 4.4, "effective_density_of_valence_states_at_300_K_per_cm3": 2.3e+20, "valence_top_at": "Γ", "distance_to_the_next_valence_band_eV": 0.0}, "ground_state": {"method": "r²SCAN", "program": "dft", "energy_above_hull_meV_per_atom": 40, "magnetic_order": "none"}, "notes_on_the_results": {"notes": ["The remaining notes are on the crystal's structure and ground state.", "The crystal's relaxation began in space group P2_1/c with 28 atoms in the primitive cell, and ended within 0.03 Å of the higher symmetry of space group Pnma.", "The crystal lies 40 meV per atom above another structure of this formula, a measured one (COD 9014595) in space group Pnma too but with its atoms arranged differently."]}, "run_times": {"this_property": ["r²SCAN single point with band energies, 6 runs (28 atoms, 32 k-points): from 10 s (bands at 40 k-points) to 30 s (bands at 320 k-points) on 16 vCPUs (AMD EPYC), summing to 2.1 min.", "BoltzTraP2, band interpolation and Boltzmann transport (28 atoms, 7 bands, 587 irreducible k-points): 20 s on 4 vCPUs (AMD EPYC).", "Together these used 35 vCPU-minutes."]}}